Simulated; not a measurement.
{"step": "CCHCCHCHCC* → CHCCHCHCC* + C*", "face": "Ru(10-11)", "about": "Part of a network of reactions for the thermal atomic layer deposition of Ru on itself. The slab was cut from the crystal at rev-vdW-DF2's lattice (a = 2.711, c = 4.276 Å), and is 6.5 Å thick, with its lowest 50% of atoms held. In rev-vdW-DF2 its surface energy is 10% above that of the lowest face that was tried, (0001). In rev-vdW-DF2's tests of this slab with Cl, CO and an adatom, a finer k-mesh than the energies' moved an energy of adsorption by up to 0.02 eV (1.0%), a wider cell (where the site was the same) by 0.008 eV (0.4%), and more held layers by 0.09 eV (4.8%), where the percentages are of those energies' mean size.", "method": "Plane-wave PAW DFT in our DFT code. rev-vdW-DF2 made the structures and vibrations, from starts that learned potentials proposed, and r²SCAN+rVV10, optB88-vdW and RPBE are single points on those structures. optB88-vdW is close kin to rev-vdW-DF2, so their agreement shows little, and RPBE has no dispersion, so it binds large fragments too weakly. A star marks what is adsorbed. Each fragment is alone in its cell on a clean face, where a film that grows is crowded and rough. Energies are electronic, with no zero-point energy unless they say so. The slab is Ru56, with its lowest 28 atoms held, in a cell of 0.93 nm² by 22.5 Å, with a dipole correction. Its k-mesh is 2×2 shifted for structures and 3×3 for energies, which are extrapolated from a Gaussian smearing of 0.2 eV. Each energy had a search for lower electronic states. rev-vdW-DF2's also tested for a magnet, and the other methods have spin only where it found one. Wavenumbers are with the slab held still, so by the reduced mass the stretch of a bond to one of its atoms is too low, by up to about half where that atom is much the lighter. Reactants and products are each at their lowest found, and apart, from runs that aren't among those timed here. Atoms count as bonded within 1.22 times the sum of their covalent radii plus 0.1 Å, and hollows of different stacking aren't told apart.", "search": "The learned potential PET-MAD began 18 scans and 40 guesses with the bonds half made, and refined the lowest, which it also tried at 24 other places. Another learned potential climbed from 32 copies of the lowest tops. DFT tried 3 of the lowest paths, and a lower one may exist. Moves between sites and conformers are taken to be faster than the step. One calculator jumped between all these structures, which is the likely cause of any warning on its trajectory's energy.", "known_errors": ["Against 15 barriers of small molecules on Ru, Rh, Ir and NiAl, derived from measurements (three are those of functionals that match molecular beams, one of them RPBE), the mean absolute error was 0.41 eV (46% of the mean size) in rev-vdW-DF2, 0.50 (55%) in r²SCAN+rVV10, 0.35 (39%) in optB88-vdW and 0.16 (18%) in RPBE. On average rev-vdW-DF2 put the 7 from the gas 0.56 eV (77%) too low, the 5 splittings on the surface 0.29 eV (31%) too low and the 3 recombinations 0.28 eV (22%) too high. In rev-vdW-DF2, 29 differences between them of over 0.2 eV (0.87 on average) were 58% off, and 86% had the right sign. So rev-vdW-DF2 missed our pass mark (0.2 eV and 25%, with differences under 50% off and 85% right in sign). RPBE met it. Trends between faces are barely tested. No measured case had a halogen, a precursor or a large ligand, or was on Mo or a silicide.", "A random 162 steps were searched again on PET-MAD alone, about three times as hard and from another seed. In rev-vdW-DF2 its top was over 0.1 eV lower (about 14% of a typical barrier) in 24, and that much higher in 11. Only 10 of the lower ones were converged saddles that lead to the products, and those were at most 0.5 eV lower.", "As a test of the program alone, VASP made r²SCAN+rVV10 single points on the same structures for 1099 steps of smaller fragments without spin. Its barriers differed from our DFT code's by a mean 0.004 eV (0.6% of their mean size), and by at most 0.03."], "outcome": "The top is a saddle that was converged on DFT's forces, with a negative curvature along its mode. DFT relaxations from its two sides gave the structures before and after it. Those could stop at 0.05 eV/Å, so either may be a shelf and no true minimum.", "top_above_the_reactants_eV": {"rev-vdW-DF2": 0.95, "r²SCAN+rVV10": 0.95, "optB88-vdW": 1.06, "RPBE": 0.97, "range": "0.11 eV, 11% of their mean size (0.11 eV without RPBE)"}, "reaction_energy_eV": {"rev-vdW-DF2": -0.64, "r²SCAN+rVV10": -0.74, "optB88-vdW": -0.55, "RPBE": -0.55, "range": "0.19 eV, 31% of their mean size (0.19 eV without RPBE)", "signs": "agree"}, "rates": {"about": "By transition-state theory, at kT/h over the highest in free energy of the top and the two sides, with no tunnelling, diffusion or count of equivalent paths. Where two fragments meet, a constant is per site, and is to be multiplied by both coverages. The adsorbate's atoms vibrate harmonically on a rigid slab, with imaginary modes and those under 50 cm⁻¹ raised to that, which understates the entropy of what is loosely bound.", "°C": [200, 300, 400], "forward": {"rev-vdW-DF2_zero_point_change_to_the_top_eV": -0.09, "rev-vdW-DF2_prefactor_over_the_top_at_300_°C_per_s": "1.3e+13", "log10_rate_constant_per_s": {"rev-vdW-DF2": [3.9, 5.6, 6.8], "r²SCAN+rVV10": [3.9, 5.6, 6.8], "optB88-vdW": [2.8, 4.7, 6.0], "RPBE": [3.7, 5.4, 6.6], "range": [1.1, 0.9, 0.8], "range_without_RPBE": [1.1, 0.9, 0.8]}}, "backward": {"rev-vdW-DF2_zero_point_change_to_the_top_eV": -0.01, "rev-vdW-DF2_prefactor_over_the_top_at_300_°C_per_s": "9.5e+12", "log10_rate_constant_per_s": {"rev-vdW-DF2": [-3.9, -0.9, 1.2], "r²SCAN+rVV10": [-5.0, -1.8, 0.4], "optB88-vdW": [-4.1, -1.1, 1.0], "RPBE": [-3.1, -0.3, 1.7], "range": [1.9, 1.5, 1.3], "range_without_RPBE": [1.1, 0.9, 0.8]}}}, "in_rev-vdW-DF2": {"apart": {"CCHCCHCHCC*": "C to 4 Ru; C to 2 Ru (×2); C to 1 Ru (×3); C to 3 Ru", "C*": "C to 5 Ru", "CHCCHCHCC*": "C to 4 Ru; C to 2 Ru (×3); C to 1 Ru (×2)"}, "along_the_path": {"before": {"eV_against_the_top_on_the_structures_mesh": -0.48, "parting_C8–C10_Å": 1.47, "bonded": "C to 4 Ru (×2); C to 2 Ru (×2); C to 1 Ru (×3)"}, "top": {"eV_against_the_top_on_the_structures_mesh": 0.0, "parting_C8–C10_Å": 1.79, "bonded": "C to 4 Ru (×2); C to 2 Ru (×3); C to 1 Ru (×2)"}, "after": {"eV_against_the_top_on_the_structures_mesh": -0.58, "parting_C8–C10_Å": 2.57, "bonded": "C to 4 Ru; C to 2 Ru (×3); C to 1 Ru; C to 5 Ru"}}, "at_the_top": {"bonds_to_the_slab_Å": {"C1–Ru(s)": [2.09, 2.13, 2.21, 2.27], "C2–Ru(s)": [2.04, 2.3], "C3–Ru(s)": [2.44], "C5–Ru(s)": [2.28], "C7–Ru(s)": [2.03, 2.12], "C8–Ru(s)": [2.12, 2.26], "C10–Ru(s)": [2.06, 2.06, 2.06, 2.07]}, "own_bonds_Å": {"C1–C2": 1.39, "C2–C3": 1.42, "C3–C5": 1.43, "C5–C7": 1.42, "C7–C8": 1.44, "C8–C10": 1.79}, "bader_charge_e": -1.73, "bader_charges_e": {"C1": -0.48, "C2": -0.29, "C3": -0.03, "C5": -0.05, "C7": -0.29, "C8": -0.17, "C10": -0.63}, "work_function_eV": {"clean": 5.2, "with_it": 4.43}, "d_band_centre_of_the_bonded_atoms_when_clean_eV": -1.38, "largest_move_of_a_slab_atom_Å": 0.21, "wavenumbers_cm-1": "295i 181 214 265 278 286 346 378 388 404 431 441 505 510 578 666 787 796 854 879 963 1098 1133 1256 1320 1405 1466 3002 3021 3044", "structure_Å": "C1 0.00 0.00 0.94; C2 1.28 -0.27 1.40; C3 2.36 0.13 2.23; H4 2.20 1.02 2.85; C5 3.61 -0.53 2.38; H6 4.29 -0.12 3.13; C7 4.09 -1.56 1.53; C8 5.08 -2.60 1.62; H9 5.33 -2.99 2.61; C10 4.94 -4.12 0.68; Ru(s) 1.30 1.31 -0.26; Ru(s) 1.31 -1.38 -0.31; Ru(s) -1.35 1.33 0.06; Ru(s) -1.33 -1.41 0.06; Ru(s) 3.64 0.00 0.16; Ru(s) 3.43 -2.84 0.10; Ru(s) 6.17 -2.72 -0.19; Ru(s) 6.21 -5.45 -0.23; Ru(s) 3.53 -5.50 0.06"}}, "run_times": ["a search for a fragment's poses with the learned potential PET-MAD (66 atoms): 456 s on 16 vCPUs (AMD EPYC).", "a search for a step's saddles with the learned potential PET-MAD (66 atoms): 609 s on 16 vCPUs (AMD EPYC).", "rev-vdW-DF2 search for a saddle and its ends in our DFT code, with the learned potential PET-MAD choosing the steps, 2 runs (66 atoms): 364 to 524 s each on 16 vCPUs (AMD EPYC, Intel Xeon).", "rev-vdW-DF2 relaxation of a slab in our DFT code (56 atoms): 27 s on 16 vCPUs (AMD EPYC).", "rev-vdW-DF2 single point on a slab in our DFT code, with a search for lower electronic states, 3 runs (56 to 66 atoms): 19 to 731 s each on 16 vCPUs (AMD EPYC, Intel Xeon).", "r²SCAN+rVV10 single point on a slab in our DFT code, with a search for lower electronic states, 2 runs (56 to 66 atoms): 134 to 194 s each on 16 vCPUs (AMD EPYC, Intel Xeon).", "optB88-vdW single point on a slab in our DFT code, with a search for lower electronic states, 2 runs (56 to 66 atoms): 45 to 97 s each on 16 vCPUs (AMD EPYC, Intel Xeon).", "RPBE single point on a slab in our DFT code, with a search for lower electronic states, 2 runs (56 to 66 atoms): 65 to 82 s each on 16 vCPUs (AMD EPYC, Intel Xeon).", "searches for saddles and their ends with a learned potential, and not DFT (66 atoms): 34 s on one shared H100.", "rev-vdW-DF2 force constants of an adsorbate by finite differences in our DFT code, 2 runs (66 atoms): 392 to 1,344 s each on 16 vCPUs (AMD EPYC)."]}